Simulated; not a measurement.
{"formula": "Zr2ZnSi", "space_group": "Amm2", "property": "plasma frequency and Fermi velocity", "method": {"name": "r²SCAN", "program": "The DFT code and BoltzTraP2 26.3.1", "known_error": "In our tests on 28 metals, its plasma frequencies missed the measured ones by 13% in the median and were mostly too high, most of all in the magnets Fe and FeSn, at 1.7 and 2.6 times the measured."}, "notes": ["BoltzTraP2 interpolated the bands from 475 irreducible k-points. The sums over the Fermi surface are at 300 K, without spin–orbit coupling. The plasma frequency is Drude's, unscreened. All electrons are taken to have one mean free path λ, which isn't calculated. Correlations that make electrons heavier are left out."], "values": {"plasma_frequency_eV": 3.88, "rms_fermi_velocity_1e5_m_per_s": 4.37, "resistivity_times_mean_free_path_1e-16_ohm_m2": 14.4, "lowest_plasma_frequency_eV": 3.16, "highest_plasma_frequency_eV": 4.91, "resistivity_times_mean_free_path_along_best_axis_1e-16_ohm_m2": 8.66, "resistivity_times_mean_free_path_along_worst_axis_1e-16_ohm_m2": 22.8}, "structure": {"cell": {"a": 3.777, "b": 3.843, "c": 10.136}, "sites": [["Zr", "2a", 0, 0, 0], ["Zr", "2b", 0.5, 0, 0.2916], ["Zn", "2a", 0, 0, 0.7215], ["Si", "2b", 0.5, 0, 0.5689]], "relaxed_in": "r²SCAN", "starting_structure": "a calculated one from the Alexandria database"}, "ground_state": {"method": "r²SCAN", "program": "dft", "energy_above_hull_meV_per_atom": 41, "magnetic_order": "none"}, "notes_on_the_results": {"notes": ["The plasma frequency is 4.91 eV along a, 3.32 along c and 3.16 along b, with a root mean square of 3.88. On their own k-mesh, these sums have 0.55 states per eV and atom at the Fermi level.", "The resistivity times λ is 8.66 × 10⁻¹⁶ Ω m² along a, 20.7 along c and 22.8 along b, with a harmonic mean of 14.4."]}, "run_times": {"this_property": ["r²SCAN single point with band energies, 3 runs (4 atoms, 576 k-points): from 22 s (bands at 170 k-points) to 33 s (bands at 320 k-points) on 4 vCPUs (Intel Xeon), summing to 86 s.", "BoltzTraP2, band interpolation and Boltzmann transport, 2 runs (4 atoms, 3 bands): 3 s (170 irreducible k-points) and 4 s (475 irreducible k-points) on 4 vCPUs (Intel Xeon).", "Together these used 6.2 vCPU-minutes."]}}